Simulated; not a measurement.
{"formula": "MgHfIrGa", "space_group": "F-43m", "property": "band gap", "method": {"name": "HSE06, without phonons or spin–orbit coupling", "program": "dft", "known_error": "In our tests HSE06 closed several narrow gaps, of up to 0.3 eV, and an optical one of 0.75 eV. A zero can also be false where the real crystal has a lower symmetry."}, "structure": {"cell": {"a": 6.439}, "sites": [["Mg", "4a", 0, 0, 0], ["Hf", "4b", 0.5, 0.5, 0.5], ["Ir", "4c", 0.25, 0.25, 0.25], ["Ga", "4d", 0.75, 0.75, 0.75]], "relaxed_in": "r²SCAN", "starting_structure": "a calculated one from the Open Quantum Materials Database"}, "values": {"band_gap_eV": 0.0, "band_gap_with_spin_orbit_eV": null}, "ground_state": {"method": "r²SCAN", "program": "dft", "energy_above_hull_meV_per_atom": 108, "band_gap_eV": 0.0, "band_gap_with_spin_orbit_eV": 0.0, "magnetic_order": "none"}, "notes_on_the_results": {"notes": ["HSE06 with spin–orbit coupling wasn't run, since so plain a metal would have no gap with it either."]}, "run_times": {"this_property": ["HSE06 single point (4 atoms, 6×6×6 k-mesh): 8 s on 16 vCPUs (AMD EPYC)."]}}